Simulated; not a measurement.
{"formula": "Y2Rh12P7", "space_group": "P-3", "property": "orbital make-up of the electronic states", "method": {"name": "r²SCAN, with Löwdin's projections of the states", "program": "our DFT code", "known_error": "In our tests on 61 crystals, our DFT code and VASP agreed within 0.05 eV on a centre and 1 point on a share nine times in ten, but another choice of orbitals often changes a share by 10 to 60% of itself, and typically moves a centre by 0.1 eV, or by 0.3 for an early metal's d and 0.7 for a metal's p."}, "notes": ["Our DFT code projects the states on free atoms' orbitals, made orthogonal by Löwdin's method, and our own script averages over energy, so counts and shares are approximate.", "A shell's centre is the mean energy of the middle 80% of its filled states, over all its element's atoms, and its marks are the means around their 10% and 90% points. Its count includes its share of the bonds, so a formally empty shell has one too.", "Energies are from the Fermi level, and states are counted down to −12 eV, or −17 for Y 4d and P 3p. A shell may have gaps between its marks, so its centre is a mean and needn't be a level. Weight in a distant band can pull a mark far out, and the centre too.", "Densities of states are of both spins, and are converged to about 5%, except beside narrow peaks and in dips. Those at the Fermi level are averaged over about 0.1 eV, so beside a steep edge they take in its tail.", "The rest of the states lies in shells that aren't named, such as most elements' outer s, or in no orbital, as between the atoms. Most metals' empty p shells aren't projected on, so their neighbours' counts and shares take in part of that weight.", "The d shell of Y is wide enough to take in part of the neighbours' states, so its weight in the filled states and at the Fermi level can be too high."], "values": {"filled_shells": {"Y 4d": {"electrons_per_atom": 2.1, "centre_eV": -3.5, "lower_mark_eV": null, "upper_mark_eV": -0.8}, "Rh 4d": {"electrons_per_atom": 8.2, "centre_eV": -3.29, "lower_mark_eV": -6.1, "upper_mark_eV": -1.3}, "P 3p": {"electrons_per_atom": 3.4, "centre_eV": -5.54, "lower_mark_eV": -7.2, "upper_mark_eV": -1.9}}, "states_at_the_fermi_level_per_eV_per_atom": 0.63, "mean_states_per_eV_per_atom_in_ranges_from_the_fermi_level": {"−1.5 to 0 eV": 0.47, "−0.3 to 0 eV": 0.65, "0 to 0.3 eV": 0.59, "0 to 1.5 eV": 0.47}, "shares_at_the_fermi_level_percent": {"Rh 4d": 71, "P 3p": 15, "Y 4d": 7, "the rest": 7}, "states_at_the_fermi_level_per_eV_per_atom_of_its_element": {"Y 4d": 0.49, "Rh 4d": 0.78, "P 3p": 0.29}}, "structure": {"cell": {"a": 9.522, "c": 3.855}, "sites": [["Y", "2d", "1/3", "2/3", 0.2492], ["Rh", "6g", 0.0675, 0.4494, 0.7495], ["Rh", "6g", 0.1093, 0.2611, 0.25], ["P", "1a", 0, 0, 0], ["P", "6g", 0.1194, 0.7141, 0.745]], "relaxed_in": "r²SCAN", "starting_structure": "a calculated one from the Materials Project"}, "ground_state": {"method": "r²SCAN", "program": "our DFT code", "energy_above_hull_meV_per_atom": 19, "magnetic_order": "none"}, "notes_on_the_results": {"notes": ["Part of Y 4d lies far down, among the s bands, which pull its lower mark down to −9.3 eV, so that isn't given as a value.", "Within 1.5 eV of the Fermi level the density of states, per eV and atom and averaged over about 0.1 eV, is highest (0.85) at the lower end of that range. Within 1.5 eV of the Fermi level it is lowest (0.21) at −0.45 eV."]}, "run_times": {"this_property": ["Our DFT code, r²SCAN single point with density of states (21 atoms, 225 k-points, 1,088-point k-mesh for the density of states): 51 s on 16 vCPUs (AMD EPYC)."]}}